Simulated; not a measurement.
{"formula": "Ca5Mg2Al", "space_group": "Pbam", "property": "relaxed structure and formation energy", "method": {"name": "r²SCAN", "program": "dft", "known_error": "On alloys and other crystals with few anions or none in our tests, it missed measured formation enthalpies by 0.05 eV per atom and volumes by 1.5% on average. Its competing phases and elements may have used any of our builds. Put on one zero, their energies agreed within 0.13 meV per atom in nine of ten, but about one magnetic run in fifty ended in another state."}, "notes": ["A learned potential took the relaxation's first steps, and DFT finished it. No distortion of lower symmetry was looked for, except any that an order of spins or orbitals brings, so the crystal may be unstable against one.", "The hull is built from a list of measured and predicted phases of these elements, in the same method. Most of those were relaxed by a learned potential and then loosely by DFT, which in a few left the potential's cell as it was.", "The states at the Fermi level are averaged over about 0.1 eV.", "A label such as Ca1 counts that element's sites, in the structure's order.", "The formation energy is relative to fcc Ca, hcp Mg and fcc Al.", "Our list of phases has no other structure of this formula, so none was compared."], "structure": {"cell": {"a": 7.052, "b": 13.596, "c": 5.448}, "sites": [["Ca", "2a", 0, 0, 0], ["Ca", "4g", 0.1172, 0.2752, 0], ["Ca", "4h", 0.1628, 0.6031, 0.5], ["Mg", "4h", 0.149, 0.8665, 0.5], ["Al", "2c", 0, 0.5, 0]], "relaxed_in": "r²SCAN", "before_relaxation": {"source": "a calculated one from the Alexandria database", "space_group": "Pbam", "cell": {"a": 7.018, "b": 13.623, "c": 5.412}, "sites": [["Ca", "2a", 0, 0, 0], ["Ca", "4g", 0.1123, 0.2741, 0], ["Ca", "4h", 0.1657, 0.6035, 0.5], ["Mg", "4h", 0.1555, 0.8673, 0.5], ["Al", "2c", 0, 0.5, 0]]}}, "values": {"formation_energy_eV_per_atom": -0.079, "energy_above_hull_meV_per_atom": 55, "cohesive_energy_eV_per_atom": 2.26, "band_gap_eV": 0.0, "states_at_fermi_level_per_eV_per_atom": 0.74, "unenhanced_sommerfeld_coefficient_mJ_per_K2_per_mol_of_atoms": 1.76, "density_g_per_cm3": 1.75, "volume_Å3_per_atom": 32.64, "magnetic_order": "none", "dimensions_of_bonding": 3, "is_polar": false, "nearest_neighbours_Å": {"Ca–Al": 3.17, "Ca–Mg": 3.42}, "neighbours": {"Ca1": "4 Mg at 3.44 Å, 2 Al at 3.53 Å and 6 Ca (2 at 3.83 and 4 at 3.88 Å)", "Ca2": "1 Al at 3.17 Å, 4 Mg (2 at 3.42 and 2 at 3.83 Å) and 7 Ca at 3.59 to 3.91 Å", "Ca3": "2 Al at 3.27 Å, 4 Mg at 3.45 to 3.65 Å and 7 Ca at 3.62 to 3.91 Å", "Mg": "10 Ca at 3.42 to 3.83 Å", "Al": "8 Ca (2 at 3.17, 4 at 3.27 and 2 at 3.53 Å) [cube]"}, "lowest_mixture_of_other_formulas": [{"formula": "Ca8Al3", "space_group": "P-1", "share_of_atoms": 0.458, "formation_energy_eV_per_atom": -0.185, "structure_is_from": "the Materials Project"}, {"formula": "CaMg2", "space_group": "P6_3/mmc", "share_of_atoms": 0.375, "formation_energy_eV_per_atom": -0.131, "structure_is_from": "the Materials Project"}, {"formula": "Ca", "share_of_atoms": 0.167}], "energy_above_that_mixture_meV_per_atom": 55}, "notes_on_the_results": {"notes": ["No lower state came from starting with parallel or opposed spins."]}, "run_times": {"relaxation_and_ground_state": ["The learned potential PET-MAD, first guess at the structure, which DFT may not use (16 atoms): 17 s on 4 vCPUs (AMD EPYC).", "r²SCAN single point, 2 runs (16 atoms): 17 s (60 k-points, light settings) and 43 s (24 k-points, spin-polarised) on 4 vCPUs (AMD EPYC).", "r²SCAN single point, 10 runs (16 atoms): from 11 s (180 k-points) to 17 s (60 k-points, spin-polarised, light settings) on 16 vCPUs (AMD EPYC), summing to 2.2 min.", "r²SCAN relaxation (16 atoms, 80 k-points, 5 steps): 20 s on 16 vCPUs (AMD EPYC).", "r²SCAN single point with band energies (16 atoms, 80 k-points, bands at 100 k-points): 14 s on 16 vCPUs (AMD EPYC).", "Together these used 49 vCPU-minutes."]}}